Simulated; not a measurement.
{"formula": "Cs2PdBrCl3", "space_group": "Amm2", "property": "orbital make-up of the electronic states", "method": {"name": "r²SCAN+rVV10, with Löwdin's projections of the states", "program": "our DFT code", "known_error": "In our tests on 61 crystals, our DFT code and VASP agreed within 0.05 eV on a centre and 1 point on a share nine times in ten, but another choice of orbitals often changes a share by 10 to 60% of itself, and typically moves a centre by 0.1 eV, or by 0.3 for an early metal's d and 0.7 for a metal's p."}, "notes": ["Our DFT code projects the states on free atoms' orbitals, made orthogonal by Löwdin's method, and our own script averages over energy, so counts and shares are approximate.", "A shell's centre is the mean energy of the middle 80% of its filled states, over all its element's atoms, and its marks are the means around their 10% and 90% points. Its count includes its share of the bonds, so a formally empty shell has one too.", "Energies are from the valence-band top, and states are counted down to −12 eV, or −17 for Cs 5p, Br 4p and Cl 3p. A shell may have gaps between its marks, so its centre is a mean and needn't be a level. Weight in a distant band can pull a mark far out, and the centre too.", "The shares of the highest filled and the lowest empty state are means over any states that are degenerate with them. Those within 0.3 eV can differ, since a flatter band nearby can outweigh that state.", "The rest of the states lies in shells that aren't named, such as most elements' outer s, or in no orbital, as between the atoms. Most metals' empty p shells aren't projected on, so their neighbours' counts and shares take in part of that weight.", "The empty d shell of Cs isn't projected on, so the other atoms' shares take in part of that weight.", "These states are calculated without spin–orbit coupling, which would split Br 4p and Cs 5p.", "The remaining notes are on the crystal's structure and ground state.", "In our tests on compounds of Rh, Ir, Pd, Pt or Au with oxygen or a halogen, the gap in r²SCAN+rVV10 was typically 30 to 50% narrower than HSE06's, which may itself be too wide."], "values": {"filled_shells": {"Cs 5p": {"electrons_per_atom": 6.0, "centre_eV": -6.72, "lower_mark_eV": -6.9, "upper_mark_eV": -6.3}, "Pd 4d": {"electrons_per_atom": 8.8, "centre_eV": -1.38, "lower_mark_eV": -3.9, "upper_mark_eV": -0.1}, "Br 4p": {"electrons_per_atom": 5.5, "centre_eV": -1.56, "lower_mark_eV": -3.4, "upper_mark_eV": -0.2}, "Cl 3p": {"electrons_per_atom": 5.6, "centre_eV": -2.14, "lower_mark_eV": -3.9, "upper_mark_eV": -0.6}}, "shares_within_0.3_eV_of_the_valence_band_top_percent": {"Pd 4d": 61, "Cl 3p": 24, "Br 4p": 12, "the rest": 3}, "shares_within_0.3_eV_of_the_conduction_band_bottom_percent": {"Pd 4d": 45, "Cl 3p": 35, "Br 4p": 14, "the rest": 6}, "shares_of_the_highest_filled_state_percent": {"Pd 4d": 51, "Br 4p": 32, "Cl 3p": 17, "the rest": 1}, "shares_of_the_lowest_empty_state_percent": {"Pd 4d": 45, "Cl 3p": 34, "Br 4p": 13, "the rest": 8}}, "structure": {"cell": {"a": 4.653, "b": 10.814, "c": 10.285}, "sites": [["Cs", "4d", 0, 0.2401, 0], ["Pd", "2b", 0.5, 0, 0.2523], ["Br", "2b", 0.5, 0, 0.4901], ["Cl", "2b", 0.5, 0, 0.0252], ["Cl", "4e", 0.5, 0.2145, 0.2516]], "relaxed_in": "r²SCAN+rVV10", "starting_structure": "a calculated one from the Open Quantum Materials Database"}, "ground_state": {"method": "r²SCAN+rVV10", "program": "our DFT code", "energy_above_hull_meV_per_atom": 12, "magnetic_order": "none"}, "notes_on_the_results": {"notes": ["The highest energy at which Cs 5p holds most of the states is −6.46 eV, and the next band begins 2.20 eV above that."]}, "run_times": {"this_property": ["Our DFT code, r²SCAN+rVV10 single point with density of states (7 atoms, 96 k-points, 768-point k-mesh for the density of states): 43 s on 16 vCPUs (Intel Xeon)."]}}